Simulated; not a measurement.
{"formula": "Cr2PaIO8", "space_group": "Cmmm", "property": "magnetic ground state among collinear orders", "method": {"name": "r²SCAN", "program": "dft", "known_error": "On insulators without a U in our tests, it told rightly whether a magnet has a net moment or is an antiferromagnet in 124 of 135, missed measured ordered moments by 0.4 μB on average, and gave an order to 9 of 22 that really have none. Its competing phases and elements may have used any of our builds. Put on one zero, their energies agreed within 0.13 meV per atom in nine of ten, but about one magnetic run in fifty ended in another state."}, "notes": ["The moments are spins alone, and a site's is that within a sphere whose radius is about 0.4 of its atom's shortest bond.", "The values with spin–orbit coupling rest on a further run, with no atom moved and the spins started along c. All the others leave it out.", "Few compounds of Pa have been made, so a missing competing phase is likelier than usual."], "caution": "Some of these results are doubtful; see the notes after them.", "values": {"magnetic_order": "antiferromagnetic", "kind_of_order_is_decided_in_this_method": true, "net_moment_μB_per_formula_unit": 0.0, "site_moments_μB": {"Cr": [2.42, -2.42]}, "with_spin_orbit": {"sizes_of_spin_moments_μB": {"Cr": 2.42}}, "without_it_on_the_same_k_points": {"sizes_of_spin_moments_μB": {"Cr": 2.42}}, "list_of_orders": [{"order": "the ground state's order (spins opposed in none of the Cr–Cr pairs at 3.20 Å, none at 3.41 Å and all at 4.71 Å)", "energy_meV_per_magnetic_atom": -2.3}, {"order": "spins opposed in none of the Cr–Cr pairs at 3.20 Å, none at 3.41 Å and half at 4.71 Å", "energy_meV_per_magnetic_atom": -1.9}, {"order": "spins opposed in none of the Cr–Cr pairs at 3.20 Å, all at 3.41 Å and half at 4.71 Å", "energy_meV_per_magnetic_atom": -0.4}, {"order": "parallel spins", "energy_meV_per_magnetic_atom": 0}, {"order": "spins opposed in all of the Cr–Cr pairs at 3.20 Å, none at 3.41 Å and none at 4.71 Å", "energy_meV_per_magnetic_atom": 3.3}]}, "structure": {"cell": {"a": 6.643, "b": 6.665, "c": 6.607}, "sites": [["Cr", "4k", 0, 0, 0.2577], ["Pa", "2b", 0.5, 0, 0], ["I", "2c", 0.5, 0, 0.5], ["O", "4g", 0.1825, 0, 0], ["O", "4h", 0.1851, 0, 0.5], ["O", "8n", 0, 0.2955, 0.2597]], "relaxed_in": "r²SCAN", "starting_structure": "a calculated one from the Alexandria database"}, "ground_state": {"method": "r²SCAN", "program": "dft", "energy_above_hull_meV_per_atom": 204}, "notes_on_the_results": {"notes": ["By their coarse meshes of k-points, the list's energies can be several meV off.", "Spins are parallel out to 3.41 Å, and opposed in all of the Cr–Cr pairs at 4.71 Å and in all at 5.69 Å. The spins form alternating (010) layers, 3.3 Å apart.", "This is the lowest state found from 13 collinear starts. The list's distances and energies, per Cr, are from rougher runs with fewer k-points, on the structure relaxed from parallel spins. With the full k-points, and relaxed only where that promised a gain, this state lies 2.3 meV per Cr below parallel spins. Relaxing this order promised next to no gain, so its structure is the one to which the parallel start relaxed. The list leaves out further states, from +0.5 up.", "Without a U, the gap in r²SCAN of a compound with moments on an open d shell can be several times too narrow."]}}